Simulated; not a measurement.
{"formula": "Ge", "space_group": "Fd-3m", "property": "a dopant's or impurity's charge states, levels and formation energy", "of": {"defect": "interstitial P"}, "series": ["Guests between the atoms in Ge (Fd-3m)", "P between the atoms in different crystals"], "results": {"r²SCAN": {"method": {"name": "r²SCAN supercell at one k-point, searched from several starting structures in PBEsol, corrected for its size, and set against HSE06's band edges, with the energies of the states that are stable or nearly so from a larger supercell of 128 atoms at four k-points", "program": "VASP 6.6.1 for the supercells and the alignment of the band edges, and our DFT code for the host's permittivities, gap in HSE06 and competing phases, with our own scripts for the search, the relaxations and the size correction", "known_error": "As it's run here, against 10 measured levels of interstitials (all in Si or Ge), this method was 0.08 eV off on average, or 7% of the gap (18% at worst), where guessing mid-gap is 27% off. Any that it didn't find in the gap (2) count as at its edge. That passed our mark. For impurities of all sorts it missed our pass mark in Ge, since it lacked over a fifth of the levels and it often mistook the change from one guest to another: 29 levels were 24% of the gap off on average, and mostly too high. The tests of the method as it's run here weren't blind: the calculation, and our rules for which values count, were refined after results on those cases had been seen, though nothing was fitted to them. Formation energies were checked only for 8 interstitial 3d metals in Si, and were 0.43 eV (16%) from measured ones on average, and mostly too low.", "formation_energies": "They are VASP's, all lowered by 0.04 eV, which is our DFT code's difference from it on single points at a charge of 0, each with its own elements. That is because VASP's PAW files here are lighter."}, "values": {"host_band_gap_in_HSE06_eV": 0.76, "stable_charges": [1, 0, -1], "transition_levels": [{"charges": "+1/0", "above_valence_band_eV": 0.37, "below_conduction_band_eV": 0.39}, {"charges": "0/-1", "above_valence_band_eV": 0.56, "below_conduction_band_eV": 0.19}], "formation_energy_with_fermi_level_at_valence_band_top_eV": {"+1": 3.2, "0": 3.57, "-1": 4.13}, "formation_energy_with_fermi_level_in_mid_gap_eV": 3.57, "growth_for_these_energies": {"favours_the_defect": "most", "chemical_potentials_from_elements_at_0_K_eV": {"P": -0.05}, "in_equilibrium_with": ["solid GeP from the Materials Project"]}, "unpaired_electrons": {"+1": 0, "0": 1, "-1": 0}}, "bader_charges": {"method": "Bader's partition of r²SCAN's density in our DFT code, on VASP's structures and spins, in units of e. They are usually much smaller than formal charges.", "by_the_cell's_charge": {"+1": {"guest": -0.6, "nearest_neighbours": [{"element": "Ge", "count": 3, "mean_charge": 0.12, "in_the_perfect_crystal": 0.0}]}, "0": {"guest": -0.6, "nearest_neighbours": [{"element": "Ge", "count": 2, "mean_charge": 0.08, "in_the_perfect_crystal": 0.0}]}, "−1": {"guest": -0.76, "nearest_neighbours": [{"element": "Ge", "count": 3, "mean_charge": 0.1, "in_the_perfect_crystal": 0.0}]}}}, "second_code": {"method": "Our DFT code repeated the stable states in r²SCAN as single points on VASP's structures and spins, with its own PAW files and its own energies of the elements. It then searched each for a lower electronic state, with the spin free and the atoms held. The structures, the band edges, any change in a larger supercell and any hydrogen-like estimate are taken from the first calculation, so those aren't checked.", "levels_above_valence_band": {"(+1/0)": {"VASP_eV": 0.37, "dft_eV": 0.38, "difference_as_percent_of_the_gap": 1.4}, "(0/−1)": {"VASP_eV": 0.56, "dft_eV": 0.55, "difference_as_percent_of_the_gap": -2.0}}, "formation_energy_from_the_elements_in_mid_gap": {"VASP_eV": 3.56, "dft_eV": 3.52, "difference_as_percent": -1.2}, "search_by_charge": {"+1": "It found no state more than 0.05 eV lower.", "0": "It found no state more than 0.05 eV lower.", "−1": "It found no state more than 0.05 eV lower."}}, "g0w0": {"method": "Our DFT code ran G₀W₀ from r²SCAN, without spin–orbit coupling, on the host's own cell, with a k-mesh of 4×4×4, and on the defect's closed shells, with the supercell's 54 sites and one k-point. A closed shell's quasiparticle gives the level with the atoms held, and our own code corrects that for the cell's size, taking its charge as a point. VASP's energy of the relaxation that follows is added where an electron leaves, and subtracted where one arrives. A level that takes several electrons at once is the mean of its steps. These levels weren't converged in the cell's size or checked against measurements, and a d or f level can depend strongly on the functional from which G₀W₀ starts.", "host's_gap_eV": 0.74, "levels": {"(+1/0)": {"r²SCAN's_level_as_percent_of_HSE06's_gap": 48, "G₀W₀'s_level_above_its_valence_band_eV": 0.47, "as_percent_of_its_gap": 63, "steps": [{"from_charge": 1, "to_charge": 0, "G₀W₀'s_level_with_the_atoms_held_eV": 0.68, "r²SCAN's_relaxation_energy_eV": 0.3, "further_fall_to_the_orientation_as_found_eV": 0.11, "note": "That relaxation is to the final state as relaxed again from its copy nearest the initial structure. The further fall is probably an artefact of this supercell and its k-point. It enters the level as a relaxation does, since the larger supercell's change counts from the orientation as found.", "change_in_a_larger_supercell_eV": 0.2}]}, "(0/−1)": {"r²SCAN's_level_as_percent_of_HSE06's_gap": 74, "G₀W₀'s_level_above_its_valence_band_eV": 0.59, "as_percent_of_its_gap": 80, "steps": [{"from_charge": -1, "to_charge": 0, "G₀W₀'s_level_with_the_atoms_held_eV": 0.2, "r²SCAN's_relaxation_energy_eV": 0.34, "change_in_a_larger_supercell_eV": 0.05}]}}}}, "HSE06": {"method": {"name": "HSE06 supercell at one k-point, with the atoms relaxed from where r²SCAN left them after a search in PBEsol, and corrected for its size, with r²SCAN's changes of energy in a larger supercell of 128 atoms at four k-points", "program": "Our DFT code, after the semilocal runs in VASP 6.6.1, with our own scripts for the search, the relaxations and the size correction", "known_error": "As it's run here, against 9 measured levels of interstitials (all in Si or Ge), this method was 0.13 eV off on average, or 12% of the gap (28% at worst), where guessing mid-gap is 26% off. Any that it didn't find in the gap (2) count as at its edge. That missed our pass mark, since it lacked over a fifth of the levels. It gave no value for 1 more. For impurities of all sorts it missed our pass mark in Ge, since it lacked over a fifth of the levels and it often mistook the change from one guest to another: 30 levels were 24% of the gap off on average, and mostly too high. The tests of the method as it's run here weren't blind: the calculation, and our rules for which values count, were refined after results on those cases had been seen, though nothing was fitted to them."}, "values": {"host_band_gap_eV": 0.76, "stable_charges": [1, 0, -1], "transition_levels": [{"charges": "+1/0", "above_valence_band_eV": 0.43, "below_conduction_band_eV": 0.33}, {"charges": "0/-1", "above_valence_band_eV": 0.58, "below_conduction_band_eV": 0.17}], "capture_of_a_carrier": {"charge_before": 0, "captures": "hole", "zero_phonon_line_eV": 0.43, "relaxation_energy_eV": 0.47, "mean_phonon_energy_meV": null, "huang_rhys_factor": null, "classical_barrier_to_nonradiative_capture_eV": 0.0, "emission_peak_if_radiative_eV": null, "emission_width_at_300_K_eV": null}}}, "DD-RSH-CAM": {"method": {"name": "DD-RSH-CAM supercell at one k-point, with the atoms relaxed from where r²SCAN left them after a search in PBEsol, and corrected for its size, with r²SCAN's changes of energy in a larger supercell of 128 atoms at four k-points", "program": "Our DFT code, after the semilocal runs in VASP 6.6.1, with our own scripts for the search, the relaxations and the size correction", "known_error": "As it's run here, against 9 measured levels of interstitials (all in Si or Ge), this method was 0.23 eV off on average, or 20% of the gap (54% at worst), and mostly too high, where guessing mid-gap is 26% off. Any that it didn't find in the gap (2) count as at its edge. That missed our pass mark, since it lacked over a fifth of the levels. It gave no value for 1 more. For impurities of all sorts it missed our pass mark in Ge, since it lacked over a fifth of the levels and it often mistook the change from one guest to another: 30 levels were 23% of the gap off on average, and mostly too high. The tests of the method as it's run here weren't blind: the calculation, and our rules for which values count, were refined after results on those cases had been seen, though nothing was fitted to them."}, "values": {"host_band_gap_eV": 0.71, "stable_charges": [1, 0, -1], "transition_levels": [{"charges": "+1/0", "above_valence_band_eV": 0.37, "below_conduction_band_eV": 0.34}, {"charges": "0/-1", "above_valence_band_eV": 0.48, "below_conduction_band_eV": 0.23}]}}}, "formation_energy_from_the_elements_in_mid_gap": {"about": "The guest comes from its element at 0 K, and any atom that it replaces returns to its own, so no compound limits their chemical potentials. The Fermi level is in the middle of HSE06's gap, and each method has its own lowest charge there. The elements have r²SCAN's structures and magnetic orders in each method, but for weak moments and moves worth under 0.05 eV, and any change that r²SCAN found in a larger supercell is added in each. Unless it's noted otherwise, the r²SCAN and rev-vdW-DF2 values are VASP's, shifted by our DFT code's difference from it on single points in r²SCAN. The HSE06 value comes from the same code and supercells as its levels, with no dispersion forces. The rev-vdW-DF2 value comes from single points in VASP on r²SCAN's structures and spins, at each charge within 0.5 eV of the lowest in r²SCAN. HSE06's and rev-vdW-DF2's formation energies haven't been checked against measurements. The charge in mid-gap is 0 in r²SCAN, +1 in HSE06, +1 in rev-vdW-DF2.", "r²SCAN": {"program": "VASP, shifted towards our DFT code", "charge": 0, "energy_eV": 3.52}, "HSE06": {"program": "our DFT code", "charge": 1, "energy_eV": 3.49, "by_charge_with_fermi_level_at_valence_band_top_eV": {"+1": 3.11, "0": 3.54, "−1": 4.13}}, "rev-vdW-DF2": {"program": "VASP, shifted towards our DFT code", "charge": 1, "energy_eV": 3.27}, "agreement": {"on_the_sign": "they agree", "spread_eV": 0.25, "spread_as_percent_of_the_mean_size": 7}}, "explaining_quantities": {"about": "These are for the first supercell, and the charges that came out stable, except those whose energy is only an estimate. Each functional relaxes from the last one's structure, and stops once it's predicted to gain under 8 meV more (16 in r²SCAN, after its first step), so distances may be a few hundredths of an Å off its own minimum, or still the last one's. One k-point can split bonds that should be equal, by as much as 6% for a soft centre in a narrow gap, and so a splitting of that size doesn't show a real distortion. A guest's move off its site may be false too. Orbitals are Kohn–Sham ones at the supercell's one k-point, which misses the band edges, and count from that functional's own valence-band top with no correction for the cell's charge, so they aren't transition levels. The nearest atoms needn't all be bonded.", "host_band_edges_on_r²SCAN's_structure_with_the_mean_potentials_aligned": {"r²SCAN": {"valence_band_top_eV": 0.0, "conduction_band_bottom_eV": 0.39}, "HSE06": {"valence_band_top_eV": -0.14, "conduction_band_bottom_eV": 0.62}}, "host_static_permittivity_in_r²SCAN_principal_values": [17.6, 17.6, 17.6], "r²SCAN": {"moments_and_shares": "within VASP's atomic spheres", "by_charge": {"+1": {"nearest_atoms_Å": {"Ge": [2.22, 2.29, 2.44, 2.8]}, "largest_move_of_a_host_atom_Å": 0.75, "the_cell's_moment_μB": 0, "highest_filled_orbital": {"eV": -0.29, "percent_on_the_guest": 1}, "lowest_empty_orbital": {"eV": 0.49, "percent_on_the_guest": 13}}, "0": {"nearest_atoms_Å": {"Ge": [2.21, 2.27, 2.79, 2.81]}, "largest_move_of_a_host_atom_Å": 0.88, "the_cell's_moment_μB": 1, "moment_on_the_guest_μB": 0.26, "highest_filled_orbital": {"eV": -0.24, "percent_on_the_guest": 6}, "lowest_empty_orbital": {"eV": 0.44, "percent_on_the_guest": 32}}, "-1": {"nearest_atoms_Å": {"Ge": [2.2, 2.3, 2.66, 2.79]}, "largest_move_of_a_host_atom_Å": 0.78, "the_cell's_moment_μB": 0, "highest_filled_orbital": {"eV": -0.04, "percent_on_the_guest": 27}, "lowest_empty_orbital": {"eV": 1.07, "percent_on_the_guest": 0}}}}, "HSE06": {"moments_and_shares": "Hirshfeld's and Voronoi's, in our DFT code", "by_charge": {"+1": {"nearest_atoms_Å": {"Ge": [2.21, 2.29, 2.44, 2.81]}, "largest_move_of_a_host_atom_Å": 0.75, "the_cell's_moment_μB": 0, "highest_filled_orbital": {"eV": -0.37, "percent_on_the_guest": 2}, "lowest_empty_orbital": {"eV": 0.88, "percent_on_the_guest": 13}}, "0": {"nearest_atoms_Å": {"Ge": [2.21, 2.27, 2.78, 2.83]}, "largest_move_of_a_host_atom_Å": 0.85, "the_cell's_moment_μB": 1, "moment_on_the_guest_μB": 0.44, "highest_filled_orbital": {"eV": -0.32, "percent_on_the_guest": 14}, "lowest_empty_orbital": {"eV": 0.75, "percent_on_the_guest": 35}}, "-1": {"nearest_atoms_Å": {"Ge": [2.19, 2.29, 2.68, 2.78]}, "largest_move_of_a_host_atom_Å": 0.75, "the_cell's_moment_μB": 0, "highest_filled_orbital": {"eV": -0.04, "percent_on_the_guest": 32}, "lowest_empty_orbital": {"eV": 1.44, "percent_on_the_guest": 1}}}}, "DD-RSH-CAM": {"moments_and_shares": "Hirshfeld's and Voronoi's, in our DFT code", "by_charge": {"+1": {"nearest_atoms_Å": {"Ge": [2.22, 2.29, 2.44, 2.81]}, "largest_move_of_a_host_atom_Å": 0.75, "the_cell's_moment_μB": 0, "highest_filled_orbital": {"eV": -0.33, "percent_on_the_guest": 2}, "lowest_empty_orbital": {"eV": 0.78, "percent_on_the_guest": 13}}, "0": {"nearest_atoms_Å": {"Ge": [2.22, 2.28, 2.77, 2.83]}, "largest_move_of_a_host_atom_Å": 0.86, "the_cell's_moment_μB": 1, "moment_on_the_guest_μB": 0.42, "highest_filled_orbital": {"eV": -0.28, "percent_on_the_guest": 12}, "lowest_empty_orbital": {"eV": 0.59, "percent_on_the_guest": 34}}, "-1": {"nearest_atoms_Å": {"Ge": [2.2, 2.29, 2.67, 2.78]}, "largest_move_of_a_host_atom_Å": 0.76, "the_cell's_moment_μB": 0, "highest_filled_orbital": {"eV": -0.06, "percent_on_the_guest": 30}, "lowest_empty_orbital": {"eV": 1.34, "percent_on_the_guest": 0}}}}}, "structure": {"host": {"relaxed_in": "r²SCAN", "relaxed_by": "our DFT code", "origin_choice": 2, "cell": {"a": 5.676}, "sites": [["Ge", "8a", 0.125, 0.125, 0.125]], "starting_structure": "a measured one from the Crystallography Open Database"}, "defect_in_r²SCAN": {"supercell_vectors_Å": [[8.515, -8.515, 0.0], [8.515, 0.0, 8.515], [0.0, -8.515, 8.515]], "the_16_nearest_atoms_from_the_guest_by_charge_Å": {"+1": [["Ge", -0.3, -1.95, -1.01], ["Ge", -2.14, 0.46, 0.68], ["Ge", 0.88, 0.25, -2.26], ["Ge", -0.58, 1.73, 2.13], ["Ge", 2.36, 1.68, -0.82], ["Ge", 2.21, -1.25, 1.93], ["Ge", 0.87, 3.05, 0.6], ["Ge", 1.07, -3.02, 0.63], ["Ge", 0.82, 0.15, 3.39], ["Ge", 3.7, 0.15, 0.56], ["Ge", -3.44, 1.64, -0.92], ["Ge", -0.6, 1.58, -3.67], ["Ge", -3.37, -1.25, 1.99], ["Ge", -2.08, -2.76, -2.37], ["Ge", -1.96, 3.04, -2.27], ["Ge", 2.28, -1.34, -3.6]], "0": [["Ge", 0.57, -0.64, 2.04], ["Ge", -1.69, 1.52, 0.0], ["Ge", 1.89, -1.99, 0.49], ["Ge", 0.3, 2.56, -1.12], ["Ge", -2.73, -0.4, -1.14], ["Ge", 1.71, 0.98, -2.37], ["Ge", -1.1, -1.8, -2.35], ["Ge", 3.15, -0.45, -0.97], ["Ge", 0.33, -3.25, -0.96], ["Ge", 0.29, -0.4, -3.83], ["Ge", 1.74, 1.05, 3.28], ["Ge", -1.15, -1.84, 3.26], ["Ge", -2.55, 2.44, 2.0], ["Ge", 1.69, 3.86, 0.44], ["Ge", 3.14, 2.43, 1.81], ["Ge", -3.99, -1.81, 0.43]], "-1": [["Ge", 0.7, -0.35, 2.06], ["Ge", -1.51, 1.73, 0.13], ["Ge", 1.53, 1.08, -1.88], ["Ge", 2.03, -1.81, 0.63], ["Ge", -2.67, -0.09, -1.04], ["Ge", -1.1, -1.57, -2.24], ["Ge", 0.4, -2.95, -0.85], ["Ge", 0.3, 2.97, -0.95], ["Ge", 3.28, -0.22, -0.79], ["Ge", 0.34, -0.15, -3.66], ["Ge", -1.02, -1.51, 3.32], ["Ge", 1.8, 1.35, 3.35], ["Ge", -2.45, 2.62, 2.12], ["Ge", -3.9, -1.52, 0.53], ["Ge", -2.44, -2.93, 1.91], ["Ge", -1.03, -4.39, 0.54]]}}}, "notes": {"on all the methods": ["Charges from +1 to −3 were calculated, in a supercell of 54 atoms whose images lie 12.0 Å apart. There, at one mean-value k-point, away from Γ, VASP relaxed 60 defect structures with PBEsol, and then, with r²SCAN, the best at each charge that the defect held. A relaxation stops, often at its first step in the second functional, once it is predicted to gain under 4 meV more in the first or 8 meV in the second (16 after its first step), and that gain is counted. One that runs out of steps may have up to 50 meV left. The size correction (after Kumagai and Oba) uses a static permittivity of 17.6. Across a direct gap of only 0.35 eV that permittivity may be too large, and so the correction too small. Of the structures in PBEsol, 36 began from random places, at charges of +1, 0 and −1. Where PBEsol left other forms near the best there, the lowest few were relaxed in r²SCAN too. Last, five in PBEsol began from the best structure of a nearby charge. That stage found no clearly lower state that is counted. Since the first supercell's size can decide between close structures, four more of them, at charges of +1 and −1, were relaxed in r²SCAN in a larger one too. For the charge +1 such a structure lies 0.11 eV (14% of HSE06's gap) below the earlier choice there, and 0.04 eV above it in the first supercell. It takes that one's place in both cells. A structure that was replaced didn't go on to the hybrids, in which it could be the lower.", "Only its likeliest places and some random ones were calculated, so a lower one may have been missed.", "A guest that takes a host atom's site, and leaves that atom between the others, can count as this defect too, but the search often misses such forms. The values aren't compared with those of the two as separate defects, which may cost less.", "Only the nearest neighbours are listed, so longer bonds may be left out.", "Every value leaves out spin–orbit coupling, which in r²SCAN narrows the host's gap by 0.09 eV (26%).", "The host was relaxed with its symmetry kept. On a coarser k-mesh that both codes took, VASP's gap with the supercell's PAW files differs from our DFT code's in HSE06 by −0.033 eV (−4.3%), and in DD-RSH-CAM by −0.028 eV (−4.0%).", "DD-RSH-CAM's share of exact exchange comes from the electronic permittivity in r²SCAN, and wasn't made self-consistent. Fitted to the screening in the random-phase approximation on r²SCAN's bands, its inverse range is 1.20 Å⁻¹.", "On r²SCAN's lattice Ge's conduction-band bottom lies at Γ in r²SCAN, and in HSE06 the valleys at Γ and L are level to within 0.01 eV. A shallow donor's estimate takes the mass at Γ, which is much lighter, so it is too shallow.", "The search can still miss a lower structure. In 91 settled defects of a random sample, twelve further random starting structures at each charge that they held lowered the least energy at some Fermi level by over 0.1 eV in 11, in r²SCAN's first supercell. The median of those falls was 0.4 eV (17% of the gap), and the largest 1.9 eV. Counting unstable charges too, 27 of 424 states fell by over 0.1 eV. This record's values include no such further random structures.", "To scale any error here, 0.1 eV is 13% of this crystal's gap in HSE06. The tests and other runs of ours that the methods' notes cite mostly used earlier builds of the programs."], "on r²SCAN": ["Aligned by the mean electrostatic potential, HSE06's valence-band top lies 0.14 eV below r²SCAN's, and its conduction-band bottom 0.23 eV above r²SCAN's, whose gap is 0.39 eV with the supercell's settings. Unless it is said below, a deep level stays put while those edges move, so its depth changes by that edge's shift.", "With r²SCAN, VASP also relaxed the states that are stable or nearly so in a larger supercell, of 128 atoms whose images lie 16.1 Å apart, and corrected them likewise. That changed their energies by +0.06 eV at +1, +0.26 eV at 0 and +0.31 eV at −1. In that cell they and the perfect crystal were last relaxed with four k-points in place of one, which by itself changed their energies by up to 0.27 eV. The results include those changes, while the structures and the relaxation that follows a capture are the first cell's. Any other charge takes the change of the nearest one that was repeated, or of that one's earlier structure where the larger cell chose another. Counting from the valence-band top, and with the structures that the larger cell chose, the first cell alone gave (+1/0) at 0.17 eV; (0/−1) at 0.51 eV. A still larger cell might move (+1/0) and the formation energy by up to as much again, either way.", "At a charge of −1, it has 3 Ge at 2.20 to 2.66 Å, and one Ge atom has moved 0.8 Å away from it. At a charge of 0, with one unpaired electron and 49% of the atoms' spin on one P, it has 2 Ge at 2.21 to 2.27 Å, and one Ge atom has moved 0.9 Å away from it. At a charge of +1, it has 3 Ge at 2.22 to 2.44 Å, and one Ge atom has moved 0.7 Å away from it.", "At a charge of −3 it or the atoms near it can rearrange, but the best such structure that was found misses being stable by 0.61 eV where it comes nearest: it has 3 Ge at 2.23 to 2.61 Å, and one Ge atom has moved 1.4 Å away from it.", "From its element at 0 K, whatever else that would form, it costs 0.05 eV less.", "At a charge of +1 the defect can capture an electron from the conduction-band bottom, which frees 0.39 eV. The atoms then move, by 5.7 amu^½ Å in mass-weighted distance, and give 0.30 eV to phonons, so the emission peaks at 0.10 eV. By the forces that set off that motion, the phonons' mean energy is 18 meV, and so the Huang–Rhys factor is 16. That makes the band 0.17 eV wide at half its height in the cold, and 0.30 eV at 300 K. The two states' parabolas cross 0.01 eV up, which is the classical barrier to capture without light. Any error in HSE06's gap passes into these energies. The two charges' structures weren't found in matching places and orientations, and copies that are alike in the crystal can differ in energy in this supercell at its one k-point. So the final state was relaxed again from its copy nearest the initial structure, and ended 0.11 eV higher. The forces lead towards that copy, so the relaxation and distance above are to it. Stiff modes rule the phonons' mean energy, so the Huang–Rhys factor is a lower bound. By these energies so much of what the capture frees goes to phonons that it would hardly give light, so its peak and width are only for information. In our tests of an earlier version of this method in GaN, emission peaks were 0.15 to 0.9 eV too low, or 4 to 26% of its gap. This capture's relaxation rests on one k-point in the first supercell, and has no usable check on more. ", "At a charge of −2, where it isn't stable, the last carriers may be the band's own, which only so small a cell holds near the defect. The level (0/−1) lies inside r²SCAN's own conduction band, and would leave the gap if it moved with that edge to HSE06's. The charge 0 is stable by only 0.10 eV, which is within this method's error, so it may not be stable at all.", "The chemical potentials rest on energies at 0 K in r²SCAN, by our DFT code, of the elements, the host and any competing phases, each relaxed within its symmetry and searched for lower magnetic states in small cells. Those phases were picked from lists of known and predicted crystals by earlier calculations and learned potentials' estimates, so one may have been missed. Unmeasured cells that seem to be only the host with a little of the guest weren't counted."], "on HSE06": ["Our DFT code then relaxed the perfect cell and five of the defect's structures in HSE06, on the same lattice. The perfect cell's atoms hardly moved. The valence-band top is the perfect cell's highest level, moved by HSE06's step from its k-point to the true top, and the gap of 0.8 eV is HSE06's by our DFT code.", "At each structure's end our DFT code searched for a lower electronic state, with the net spin free. The atoms were held in that search, so it can miss a state that is lower only once they have moved. For the states that count it found none more than 0.03 eV lower.", "With r²SCAN, VASP also relaxed the states that are stable or nearly so in a larger supercell, of 128 atoms whose images lie 16.1 Å apart, and corrected them likewise. That changed their energies by +0.06 eV at +1, +0.26 eV at 0 and +0.31 eV at −1. In that cell they and the perfect crystal were last relaxed with four k-points in place of one, which by itself changed their energies by up to 0.27 eV. HSE06 wasn't run in that cell, and its energies at those charges are given the same changes. A still larger cell might move a level by up to as much again, either way. Any other charge takes the change of the nearest one that was repeated, or of that one's earlier structure where the larger cell chose another.", "As the Fermi level rises through the gap, the defect's charge goes from +1 to 0, then −1. (+1/0) lies 0.43 eV above the valence-band top and 0.33 eV below the conduction-band bottom. (0/−1) lies 0.58 eV above the valence-band top and 0.17 eV below the conduction-band bottom.", "Counting from the valence-band top, the study from r²SCAN's energies, in the same gap, has (+1/0) at 0.37 eV; (0/−1) at 0.56 eV.", "At a charge of −1, it has 2 Ge at 2.19 to 2.29 Å, and one Ge atom has moved 0.8 Å away from it. At a charge of 0, with one unpaired electron and 44% of the atoms' spin on one P, it has 2 Ge at 2.21 to 2.27 Å, and one Ge atom has moved 0.9 Å away from it. At a charge of +1, it has 3 Ge at 2.21 to 2.44 Å, and one Ge atom has moved 0.8 Å away from it.", "At a charge of −3 it can rearrange, but the best such structure that was found misses being stable by 0.67 eV where it comes nearest: it has 3 Ge at 2.23 to 2.62 Å, and one Ge atom has moved 1.4 Å away from it.", "The defect's own relaxation in HSE06 gained 0.01 eV at +1, 0.02 eV at 0, 0.02 eV at −1, 0.02 eV at −2 and 0.01 eV at −3.", "At a charge of 0 the defect can capture a hole from the valence-band top, which frees 0.43 eV. The atoms then move, by 6.1 amu^½ Å in mass-weighted distance, and give 0.47 eV to phonons, which is more than that, so it gives off no light. Of that relaxation, 0.03 eV is the correction for the cell's size. The motion and its forces are only those within the cell. The two states' parabolas cross 0.00 eV up, which is the classical barrier to capture without light. Any error in HSE06's gap passes into these energies. The two charges' structures weren't found in matching places and orientations, and copies that are alike in the crystal can differ in energy in this supercell at its one k-point. So the final state was relaxed again from its copy nearest the initial structure, and ended 0.09 eV higher. The forces lead towards that copy, so the relaxation and distance above are to it. With the atoms held, the captured hole's level lies near its band as the supercell's own run has that, which needn't be at the edge from which these energies count. So it may be mixed with that band's states, which would weaken the forces, and the phonons' energy, the Huang–Rhys factor and any emission's width aren't settled. This hybrid's light, as it's calculated here, wasn't checked against measurement. This capture's relaxation rests on one k-point in the first supercell, and has no usable check on more. ", "The charge 0 is stable by only 0.07 eV, which is within this method's error, so it may not be stable at all."], "on DD-RSH-CAM": ["Our DFT code then relaxed the perfect cell and five of the defect's structures in DD-RSH-CAM, on the same lattice. The perfect cell's atoms hardly moved. The valence-band top is the perfect cell's highest level, moved by DD-RSH-CAM's step from its k-point to the true top, and the gap of 0.7 eV is DD-RSH-CAM's by our DFT code. DD-RSH-CAM's share of exact exchange falls from 100% at short range to 6% at long range, which is the inverse of the crystal's electronic permittivity, and is half way between at 0.4 Å.", "At each structure's end our DFT code searched for a lower electronic state, with the net spin free. The atoms were held in that search, so it can miss a state that is lower only once they have moved. For the states that count it found none more than 0.03 eV lower.", "With r²SCAN, VASP also relaxed the states that are stable or nearly so in a larger supercell, of 128 atoms whose images lie 16.1 Å apart, and corrected them likewise. That changed their energies by +0.06 eV at +1, +0.26 eV at 0 and +0.31 eV at −1. In that cell they and the perfect crystal were last relaxed with four k-points in place of one, which by itself changed their energies by up to 0.27 eV. DD-RSH-CAM wasn't run in that cell, and its energies at those charges are given the same changes. A still larger cell might move a level by up to as much again, either way. Any other charge takes the change of the nearest one that was repeated, or of that one's earlier structure where the larger cell chose another.", "As the Fermi level rises through the gap, the defect's charge goes from +1 to 0, then −1. (+1/0) lies 0.37 eV above the valence-band top and 0.34 eV below the conduction-band bottom. (0/−1) lies 0.48 eV above the valence-band top and 0.23 eV below the conduction-band bottom.", "Counting from the valence-band top, the study from r²SCAN's energies, in HSE06's gap of 0.8 eV, has (+1/0) at 0.37 eV; (0/−1) at 0.56 eV. That puts (+1/0) 0.39 eV and (0/−1) 0.19 eV below HSE06's conduction-band bottom.", "At a charge of −1, it has 3 Ge at 2.20 to 2.67 Å, and one Ge atom has moved 0.8 Å away from it. At a charge of 0, with one unpaired electron and 42% of the atoms' spin on one P, it has 2 Ge at 2.22 to 2.28 Å, and one Ge atom has moved 0.9 Å away from it. At a charge of +1, it has 3 Ge at 2.22 to 2.44 Å, and one Ge atom has moved 0.8 Å away from it.", "At a charge of −3 it can rearrange, but the best such structure that was found misses being stable by 0.50 eV where it comes nearest: it has 3 Ge at 2.23 to 2.61 Å, and one Ge atom has moved 1.4 Å away from it.", "The defect's own relaxation in DD-RSH-CAM gained 0.01 eV at +1, 0.02 eV at 0, 0.01 eV at −1, 0.02 eV at −2 and 0.01 eV at −3.", "At a charge of 0 the defect can capture a hole from the valence-band top, which frees 0.37 eV. Its luminescence isn't settled, since in one parabola the forces would account for under half of the relaxation within the cell (as where a bond forms or breaks, or more rarely where one k-point sets the two states' unlike orientations apart in energy). The atoms then move, by 6.1 amu^½ Å in mass-weighted distance. Any error in DD-RSH-CAM's gap passes into these energies. The two charges' structures weren't found in matching places and orientations, and copies that are alike in the crystal can differ in energy in this supercell at its one k-point. So the final state was relaxed again from its copy nearest the initial structure, and ended 0.08 eV higher.", "The charge 0 is stable by only 0.05 eV, which is within this method's error, so it may not be stable at all."]}, "run_times": ["HSE06 single point, with a search for lower states, in our DFT code, 2 runs (54 to 55 atoms): 103 to 136 s each on 8 vCPUs (AMD EPYC).", "HSE06 relaxation, with a search for lower states, in our DFT code, 7 runs (54 to 55 atoms): 59 to 427 s each on 8 vCPUs (AMD EPYC).", "HSE06 band edges of the host in our DFT code (2 atoms): 6 s on 16 vCPUs (AMD EPYC).", "DD-RSH-CAM single point, with a search for lower states, in our DFT code, 2 runs (54 to 55 atoms): 165 to 291 s each on 8 vCPUs (AMD EPYC, Intel Xeon).", "DD-RSH-CAM relaxation, with a search for lower states, in our DFT code, 7 runs (54 to 55 atoms): 87 to 636 s each on 8 vCPUs (AMD EPYC, Intel Xeon).", "DD-RSH-CAM band edges of the host in our DFT code (2 atoms): 5 s on 16 vCPUs (AMD EPYC).", "HSE06 single point of a reference in our DFT code (4 atoms): 9 s on 8 vCPUs (AMD EPYC).", "r²SCAN single point, with a search for lower states, in our DFT code, 4 runs (54 to 55 atoms): 27 to 98 s each on 8 vCPUs (AMD EPYC, Intel Xeon).", "r²SCAN single point of a reference in our DFT code (4 atoms): 3 s on 8 vCPUs (AMD EPYC).", "G₀W₀ of the host in our DFT code (2 atoms): 5 s on 16 vCPUs (AMD EPYC).", "G₀W₀ of a doped supercell in our DFT code, 2 runs (55 atoms): 100 to 104 s each on 16 vCPUs (AMD EPYC, Intel Xeon)."]}